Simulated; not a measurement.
{"formula": "V8C7", "space_group": "P4_332", "property": "vacancy", "of": {"defect": "C vacancy", "site": ["C", "12d", 0.125, 0.3742, 0.8758], "charge": 0}, "method": {"name": "r²SCAN supercell, relaxed in a fixed cell", "program": "dft", "known_error": "In 25 pure metals the vacancy's energy was 0.3 eV from the measured one on average and up to 1.1 eV off; no alloy or metallic compound was checked, and of magnetic compounds only two oxides, whose O vacancies were 0.3 and 0.9 eV too high."}, "notes": ["It is in a supercell of 60 atoms that repeats every 8.3 Å.", "An element's sites are numbered in the order in which the structure lists them."], "caution": "Some of these results are doubtful; see the notes after them.", "values": {"formation_energy_with_its_atom_put_in_its_element_eV": 1.08, "the_same_with_no_atom_moved_eV": 1.33, "element_as": "graphite (space group P6_3/mmc)", "change_of_net_moment_muB": 0.0}, "structure": {"cell": {"a": 8.3}, "sites": [["V", "8c", 0.3783, 0.3783, 0.3783], ["V", "24e", 0.1051, 0.1312, 0.8779], ["C", "4a", 0.125, 0.125, 0.125], ["C", "12d", 0.125, 0.3742, 0.8758], ["C", "12d", 0.125, 0.6293, 0.6207]], "relaxed_in": "r²SCAN", "starting_structure": "a calculated one from the Materials Project"}, "ground_state": {"method": "r²SCAN", "program": "dft", "energy_above_hull_meV_per_atom": 3, "magnetic_order": "none"}, "notes_on_the_results": {"notes": ["Of the sites that DFT relaxed, the cheapest is C2.", "Relaxing moves the nearest atoms: 6 V by 0.07 Å outwards on average.", "A learned potential (PET-OMat) gave DFT its first guesses, and found no other low minimum by pushing the atoms around this vacancy. Also relaxed: C3, 0.10 eV higher (its largest move is V's 0.09 Å); C1, 0.30 eV higher (its largest move is V's 0.08 Å). Part of that comparison is only on the relaxation's coarser k-points.", "The crystal lies above a mixture that has elemental C, so C's chemical potential in it may be above the element's, which would raise the energy by as much."]}, "run_times": {"this_property": ["The learned potential PET-OMat, relaxations of a supercell with a vacancy (59 atoms, 3 defect positions): 38 s on 16 vCPUs (AMD EPYC).", "r²SCAN relaxation in a fixed cell, 4 runs (32 k-points, 4 steps): from 27 s to 48 s (both of those: 59 atoms) on 16 vCPUs (AMD EPYC), summing to 2.6 min.", "r²SCAN single point, 12 runs: from 19 s (59 atoms, 32 k-points) to 2.8 min (59 atoms, 256 k-points) on 16 vCPUs (AMD EPYC), summing to 15 min.", "r²SCAN single point (60 atoms, 32 k-points): 40 s on 4 vCPUs (AMD EPYC).", "Together these used 4.8 vCPU-hours.", "Its runs, timed or not, include those on the perfect crystal, but not any shared ones behind its element's energy."]}}